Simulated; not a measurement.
{"formula": "Sc3HfCu2", "space_group": "P4mm", "property": "orbital make-up of the electronic states", "method": {"name": "r²SCAN, with Löwdin's projections of the states", "program": "our DFT code", "known_error": "In our tests on 61 crystals, our DFT code and VASP agreed within 0.05 eV on a centre and 1 point on a share nine times in ten, but another choice of orbitals often changes a share by 10 to 60% of itself, and typically moves a centre by 0.1 eV, or by 0.3 for an early metal's d and 0.7 for a metal's p."}, "notes": ["Our DFT code projects the states on free atoms' orbitals, made orthogonal by Löwdin's method, and our own script averages over energy, so counts and shares are approximate.", "A shell's centre is the mean energy of the middle 80% of its filled states, over all its element's atoms, and its marks are the means around their 10% and 90% points. Its count includes its share of the bonds, so a formally empty shell has one too.", "Energies are from the Fermi level, and states are counted down to −12 eV, or −17 for Sc 3d and Hf 5d. A shell may have gaps between its marks, so its centre is a mean and needn't be a level. Weight in a distant band can pull a mark far out, and the centre too.", "Densities of states are of both spins, and are converged to about 5%, except beside narrow peaks and in dips. Those at the Fermi level are averaged over about 0.1 eV, so beside a steep edge they take in its tail.", "The rest of the states lies in shells that aren't named, such as most elements' outer s, or in no orbital, as between the atoms. Most metals' empty p shells aren't projected on, so their neighbours' counts and shares take in part of that weight.", "The d shell of Sc is wide enough to take in part of the neighbours' states, so its weight in the filled states and at the Fermi level can be too high.", "These states are calculated without spin–orbit coupling, which would split Hf 5d.", "The remaining notes are on the crystal's structure and ground state.", "r²SCAN can give a metal moments that are too large, or that the real one lacks, and can choose the wrong order."], "structure": {"cell": {"a": 3.21, "c": 11.241}, "sites": [["Sc", "1a", 0, 0, 0], ["Sc", "1a", 0, 0, 0.2945], ["Sc", "1b", 0.5, 0.5, 0.5068], ["Hf", "1b", 0.5, 0.5, 0.8027], ["Cu", "1a", 0, 0, 0.6563], ["Cu", "1b", 0.5, 0.5, 0.1512]], "relaxed_in": "r²SCAN", "starting_structure": "a calculated one from the Open Quantum Materials Database"}, "values": {"filled_shells": {"Sc 3d": {"electrons_per_atom": 1.9, "centre_eV": -1.25, "lower_mark_eV": -3.6, "upper_mark_eV": -0.2}, "Hf 5d": {"electrons_per_atom": 3.2, "centre_eV": -1.5, "lower_mark_eV": -3.9, "upper_mark_eV": -0.2}, "Cu 3d": {"electrons_per_atom": 9.7, "centre_eV": -3.34, "lower_mark_eV": -3.8, "upper_mark_eV": -2.7}}, "states_at_the_fermi_level_per_eV_per_atom": 0.96, "mean_states_per_eV_per_atom_in_ranges_from_the_fermi_level": {"−1.5 to 0 eV": 0.86, "−0.3 to 0 eV": 1.21, "0 to 0.3 eV": 0.85, "0 to 1.5 eV": 0.9}, "shares_at_the_fermi_level_percent": {"Sc 3d": 54, "Hf 5d": 23, "Cu 3d": 5, "the rest": 19}, "states_at_the_fermi_level_per_eV_per_atom_of_its_element": {"Sc 3d": 1.03, "Hf 5d": 1.32, "Cu 3d": 0.13}}, "ground_state": {"method": "r²SCAN", "program": "our DFT code", "energy_above_hull_meV_per_atom": 87, "magnetic_order": "ferromagnetic"}, "notes_on_the_results": {"notes": ["Within 1.5 eV of the Fermi level the density of states, per eV and atom and averaged over about 0.1 eV, is highest (1.28) at −0.25 eV. Within 1.5 eV of the Fermi level it is lowest (0.53) at −1.45 eV."]}, "run_times": {"this_property": ["Our DFT code, r²SCAN single point with density of states (6 atoms, 484 k-points, 2,400-point k-mesh for the density of states, spin-polarised): 77 s on 16 vCPUs (Intel Xeon)."]}}